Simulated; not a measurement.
{"property": "capture of carriers at a defect's level", "host": "4H-SiC", "formula": "SiC", "space_group": "P6_3mc", "defect": "Cl on a site of C next to an interstitial O", "symbol": "Cl_C–O_i", "level": "(0/-1)", "lies_on": "the quasi-cubic site of C", "series": ["Capture at the levels of Cl_C–O_i in 4H-SiC", "Capture at the (0/-1) level of Cl_C in 4H-SiC, alone and with a neighbouring defect", "Capture at the (0/-1) level of O_i in 4H-SiC, alone and with a neighbouring defect"], "method": "Every value is calculated by DFT, and not measured, in our plane-wave PAW DFT code. Each is under its method's name: the screened hybrid HSE06; DD-r²SCAN, which is r²SCAN with a share of 1/ε∞ = 0.151 of unscreened exact exchange; the middle-range hybrid HISS; or plain r²SCAN, whose gap is too narrow. The cell has 160 sites, on r²SCAN's lattice, with a shifted 2×2×2 k-mesh and smooth cutoffs centred on 510 eV (HSE06 and HISS) and 540 eV (DD-r²SCAN and r²SCAN). Each charge's start came from a search of many sites, shapes and spins in r²SCAN and HSE06, on an earlier build, or from further HSE06 relaxations that bettered it. HSE06 relaxed those starts. To find two states that a downhill path joins, one charge's structure is then given the other charge and relaxed. Each method relaxed both states at those spins, and followed each along the line through the minima, with closed shells kept unpolarised. Lower electronic states were searched for at both minima's structures, and not at the other points. The points take a looser SCF tolerance than the default, which moved a test's energy by under 0.2 meV. Where the carrier leaves its orbital on the defect, the difference of the two curves is extended as a straight line. Levels have Kumagai and Oba's correction (Phys. Rev. B 89, 195205), and count from that method's own band edges. The ions beyond the cell are added, as a second vibration that a point charge displaces, to the relaxation energies, Huang–Rhys factors, light, barriers and cross-sections. Cross-sections follow Alkauskas, Yan and Van de Walle (Phys. Rev. B 90, 075202), on each method's anharmonic curves. All take HSE06's electron–phonon coupling with the bands within 26 meV of the edge, uncorrected for the cell's charge, and a point charge's Sommerfeld factor at HSE06's harmonic mean mass. That analysis is by our own code. There is no spin–orbit coupling, dispersion term, vibrational entropy or narrowing of the gap by vibrations.", "lab_check": {"result": "This kind missed most of the marks that were set before it was compared with measurements. Only its levels passed. The figures are HSE06's, mostly for Si, Ge and GaN, and no gate oxide or silicon nitride was checked.", "levels": "Passed in HSE06 and DD-r²SCAN, and missed in the other two. 55 of 57 were found, and missed by 0.13 eV on average (10% of the gap), and by up to 0.67. DD-r²SCAN's missed by 0.13, HISS's by 0.18 and r²SCAN's by 0.28. Differences within a host missed by 0.14 eV, which is 90% of their mean size, though those over 0.2 eV had the right sign in 93% of pairs. The only three in oxides (Ga₂O₃ and ZnO) were all about 0.4 eV too shallow (34 to 71% of their depth). HSE06's gaps of GaN and AlN are 8% too narrow, and the other hybrids' 5 to 16% too wide. Oxides' gaps may be further off.", "relaxation_energies": "Missed. 20 were too large by 0.17 eV on average (53% of the measured mean), as an offset and not a factor, and the other hybrids' were larger still. In GaN about 0.07 eV of that comes from how the measured ones are defined. Changes within a host were good to 28%, and those over 0.1 eV had the right sign in 96% of pairs. Ten phonon energies were 37% too low, largely as they leave out the ions beyond the cell.", "light": "Missed. All 16 energies were too low, by 0.45 eV on average (17%; DD-r²SCAN's missed by 12% and HISS's by 11%) and by up to 1.3 in ZnO, though changes over 0.2 eV within a host all had the right sign. Ten widths in GaN were within 11% on average, but their order was unreliable.", "cross_sections": "Missed badly. 30 of 44 got a value. The 16 that release under three times their relaxation energy were off by a median factor of 10, and by up to 10⁵. The other 14 were off by a median factor of about 6,000, and by up to 10¹⁰ or more, nearly all too low, as were all 7 at attractive centres.", "barriers": "Missed. The cross-sections' own had a value for only 11, which missed by 0.02 eV on average, or as much as their size. Of the 16 classical barriers on the curves, 8 were under 0.1 eV, and the rest were 0.12 to 2.3 eV. So a high barrier or a small cross-section here doesn't show that the real capture is slow."}, "known_error": "A random sample, of 69 levels of 25 defects, was repeated in HSE06 in a cell about twice as large, at one k-point. In gaps over 2 eV the levels moved by 0.3% of the gap on average, the relaxation energies by 1.5% of their mean and the barriers by 5% of theirs. In narrower gaps those were 1.3%, 7% and 27%, the last mostly in a few cases. Cross-sections typically moved under twofold, but at worst by over 10⁵ (in Ge). By the later, fuller set of those repeats, about one in nine distances between the minima, and one in seven Huang–Rhys factors, moved by 10% or more. Searching 26 crossings in all coordinates changed their barriers by about 20% of their mean, and lowered 5 by over 0.1 eV. In a small cell, VASP's HSE06 repeated 172 sums of the two relaxation energies to 0.3% of their mean in the wider gaps, and to 0.5% in the narrower. In one more it ended in another electronic state, and was 55% higher. A barrier that rests on an extended curve is rough. Searching 61 defects again, with three times the random moves, found a lower state at 7 of their 183 stable charges (4%).", "definitions": "Q is the mass-weighted distance along the straight line from the higher charge's minimum (x = 0) to the lower's (x = 1). A charge's relaxation energy is its energy at the other's structure above its own minimum. Its phonon energy is from the cell's curvature along Q about that minimum, and its Huang–Rhys factor counts the phonons in its relaxation. A barrier on the curves is the least classical energy at which the two states meet, with the carrier at its band's edge. Tunnelling or a crossing off the line can make a real activation energy far lower, and a repulsive centre's field adds to it. Marcus's is (released − λ)²/4λ, for the mean relaxation energy λ, where the two are within twofold. A capture is inverted if it releases more than the final charge's relaxation energy. Light's energies are vertical ones, between the level and that band's edge. They're given where they lie in the gap and both charges keep the carrier on the defect, and don't show that it glows. A width is at half height, for a Gaussian. It takes one vibration along the line for all those in the cell, and so is narrower than they would give wherever soft and stiff ones both take part. A cross-section is for direct capture by many phonons alone, into one final structure, and is the coefficient over √(3kT/m), with the density-of-states mass. It leaves out capture through excited or hydrogen-like states, other vibrations, Auger capture and light, so a real one can be far larger. The carrier is taken to be in its band, though many oxides trap holes by themselves. A host's atom between the sites, with an empty site beside it, has sometimes just swung aside by about 1 Å, with its bonds whole. A small v is a vacancy.", "notes_with_values_in_HSE06_unless_they_name_another_method": ["Some of these results are doubtful; see the notes after them."], "band_gap_eV": {"HSE06": 3.14, "DD-r²SCAN": 3.5, "HISS": 3.68, "r²SCAN": 2.61}, "level_above_valence_band_eV": {"HSE06": 3.05, "DD-r²SCAN": 3.25, "HISS": 3.51, "r²SCAN": 2.63}, "distance_between_the_minima_u½Å": {"HSE06": 1.04, "DD-r²SCAN": 1.05, "HISS": 2.01, "r²SCAN": 0.96}, "longest_move_of_an_atom_Å": {"HSE06": 0.13, "DD-r²SCAN": 0.13, "HISS": 0.26, "r²SCAN": 0.12}, "part_of_each_relaxation_energy_from_ions_beyond_the_cell_eV": 0.09, "states": [{"charge": 0, "net_spin_μB": 1, "structure_in_HSE06": "One Cl lies 0.62 Å from a 4-fold site of C, with 4 Si at 2.09 to 2.57 Å and 1 O at 2.29 Å. One O lies between the sites, with 3 Si at 1.68 to 2.00 Å. Those two atoms are 2.29 Å apart.", "relaxation_energy_eV": {"HSE06": 0.45, "DD-r²SCAN": 0.51, "HISS": 0.59, "r²SCAN": 0.4}, "phonon_energy_meV": {"HSE06": 50, "DD-r²SCAN": 53, "HISS": 31, "r²SCAN": 50}, "Huang_Rhys_factor": {"HSE06": 8.0, "DD-r²SCAN": 8.6, "HISS": 17.0, "r²SCAN": 6.9}}, {"charge": -1, "net_spin_μB": 0, "structure_in_HSE06": "One Cl lies 0.60 Å from a 4-fold site of C, with 4 Si at 2.07 to 2.53 Å and 1 O at 2.30 Å. One O lies between the sites, with 3 Si at 1.69 to 1.95 Å. Those two atoms are 2.30 Å apart. Of the host's other atoms, these have drawn together: Si–Si from 3.08 to 2.43 Å and Si–Si from 3.08 to 2.43 Å.", "relaxation_energy_eV": {"HSE06": 0.29, "DD-r²SCAN": 0.34, "HISS": 0.38, "r²SCAN": 0.25}, "phonon_energy_meV": {"HSE06": 47, "DD-r²SCAN": 50, "HISS": 32, "r²SCAN": 44}, "Huang_Rhys_factor": {"HSE06": 5.1, "DD-r²SCAN": 5.7, "HISS": 9.9, "r²SCAN": 4.4}}], "electron_capture": {"reaction": "Cl_C–O_i(0) + e⁻ → Cl_C–O_i(-1)", "centre": "neutral", "energy_released_eV": {"HSE06": 0.09, "DD-r²SCAN": 0.25, "HISS": 0.17, "r²SCAN": -0.02}, "barrier_on_the_curves_eV": {"HSE06": 0.05, "DD-r²SCAN": 0.01, "HISS": 0.04, "r²SCAN": 0.09}, "Marcus's_barrier_eV": {"HSE06": 0.05, "DD-r²SCAN": 0.02, "HISS": 0.05, "r²SCAN": 0.09}, "absorbed_light_that_frees_the_carrier_eV": {"HSE06": 0.55, "DD-r²SCAN": 0.76, "HISS": 0.76, "r²SCAN": 0.38}, "direct_multiphonon_cross_section_at_300_K_cm²": {"HSE06": 8e-15, "DD-r²SCAN": 3.6e-14, "r²SCAN": 7.1e-16}, "its_range_among_the_hybrids_in_decades": 0.7, "in_HSE06": {"coupling_eV_per_u½Å": 0.13, "coupling_taken_at": "Cl_C–O_i(-1)", "Sommerfeld_factor_at_300_K": 1.0, "coefficient_at_300_K_cm³_per_s": 1.6e-07, "cross_section_cm²": {"150 K": 1.1e-14, "450 K": 7.1e-15}, "its_activation_energy_near_300_K_eV": -0.01}}, "hole_capture": {"reaction": "Cl_C–O_i(-1) + h⁺ → Cl_C–O_i(0)", "centre": "attractive", "energy_released_eV": {"HSE06": 3.05, "DD-r²SCAN": 3.25, "HISS": 3.51, "r²SCAN": 2.63}, "barrier_rests_on_an_extended_curve_in": "r²SCAN", "barrier_on_the_curves_eV": {"HSE06": "over 2.5", "DD-r²SCAN": "over 2.5", "HISS": "over 2.5", "r²SCAN": "over 2.5"}, "Marcus's_barrier_eV": {"HSE06": "over 2.5", "DD-r²SCAN": "over 2.5", "HISS": "over 2.5", "r²SCAN": "over 2.5"}, "emitted_light_eV": {"HSE06": 2.59, "DD-r²SCAN": 2.75, "HISS": 2.92, "r²SCAN": 2.23}, "its_width_at_0_K_eV": {"HSE06": 0.44, "DD-r²SCAN": 0.47, "HISS": 0.4, "r²SCAN": 0.42}, "doubts_on_the_cross_section": "In HSE06 the capture releases over three times its relaxation energy, where one vibration gives far too little, and other routes usually take over. An attractive centre often captures much faster through its hydrogen-like states.", "direct_multiphonon_cross_section_at_300_K_cm²": {"HSE06": "under 1e-24", "DD-r²SCAN": "under 1e-24", "r²SCAN": "under 1e-24"}, "in_HSE06": {"coupling_eV_per_u½Å": 0.01, "coupling_taken_at": "Cl_C–O_i(0)", "Sommerfeld_factor_at_300_K": 13.0}}, "agreement_between_methods": {"the_level_lies": {"in the gap's upper half": "HSE06, DD-r²SCAN and HISS", "outside the gap": "r²SCAN"}, "the_lower_barrier_on_the_curves_is": {"the electron's": "HSE06, DD-r²SCAN, HISS and r²SCAN"}, "the_electron's_capture_is": {"not inverted": "HSE06, DD-r²SCAN, HISS and r²SCAN"}, "the_hole's_capture_is": {"inverted": "HSE06, DD-r²SCAN, HISS and r²SCAN"}, "range_of_λ_among_the_hybrids_as_percent_of_its_mean": 26}, "atoms_in_HSE06": {"orbital_that_takes_the_carrier": "By Löwdin's projections at x = 0.5 and one k-point, which can make like atoms differ, it has 34% on Si5 (mostly p), and 17% on the half of the atoms that is furthest from the defect.", "bonds_and_near_distances_that_change_most_Å_from_0_to_-1": ["Si6–Si5 2.586 → 2.426", "Si5–Si7 2.589 → 2.431", "Si5–Cl1 2.220 → 2.360", "Si6–C3 1.880 → 1.929", "Si3–O1 1.995 → 1.948", "Si7–C4 1.877 → 1.924"], "columns": "atom | place at x = 0, in Å from the defect's middle | move to x = 1, in Å | moments at x = 0 and 1, in μB | Bader charges likewise", "nearest_atoms": ["Cl1 | 0.87 0.50 -0.55 | -0.02 -0.01 0.01 | 0.03 0.00 | -0.91 -0.90", "O1 | -0.87 -0.50 0.55 | -0.03 -0.02 0.02 | 0.00 0.00 | -1.72 -1.73", "Si1 | -1.39 1.09 0.51 | 0.01 0.00 -0.01 | 0.01 0.00 | 2.92 2.92", "Si2 | 0.25 -1.75 0.51 | 0.01 0.01 -0.01 | 0.01 0.00 | 2.92 2.92", "Si3 | -2.59 -1.50 0.38 | 0.02 0.01 0.00 | 0.00 0.00 | 2.89 2.90", "Si4 | 0.43 0.25 -2.58 | -0.01 -0.01 0.03 | 0.02 0.00 | 2.88 2.88", "Si5 | 2.52 1.46 0.58 | 0.11 0.06 0.04 | 0.27 0.00 | 2.48 2.01", "C1 | -1.19 -2.63 -0.29 | 0.01 0.00 -0.01 | 0.00 0.00 | -2.85 -2.85", "C2 | -2.87 0.28 -0.29 | 0.00 0.01 -0.01 | 0.00 0.00 | -2.85 -2.85", "Si6 | 3.53 3.83 0.40 | 0.00 -0.07 0.01 | 0.07 0.00 | 2.84 2.80", "Si7 | 5.09 1.14 0.40 | -0.06 0.04 0.01 | 0.07 0.00 | 2.84 2.81", "C3 | 3.48 5.60 -0.24 | 0.00 -0.02 0.01 | 0.01 0.00 | -2.88 -2.87", "C4 | 6.60 0.23 -0.24 | -0.02 0.01 0.01 | 0.01 0.00 | -2.87 -2.86"]}, "curves_in_HSE06": {"columns": "x | Q in u½Å | the cell's energy in eV above its own minimum, of Cl_C–O_i(0) | of Cl_C–O_i(-1). Brackets mark a point that the curve leaves out, as one charge's electrons are changing their state there or before it, and a dash one that wasn't obtained.", "points": ["-2.97 | -3.09 | 2.663 | –", "-2.42 | -2.52 | 1.583 | (1.961)", "-1.47 | -1.53 | 0.551 | (0.913)", "-0.64 | -0.67 | 0.120 | 0.460", "0.00 | 0.00 | 0.000 | 0.205", "0.25 | 0.26 | 0.021 | 0.125", "0.50 | 0.52 | 0.086 | 0.060", "0.75 | 0.78 | 0.199 | 0.016", "1.00 | 1.04 | 0.363 | 0.000", "1.75 | 1.82 | 1.195 | 0.194", "2.28 | 2.37 | 2.130 | 0.641", "2.80 | 2.92 | 3.388 | 1.432", "3.33 | 3.46 | 4.994 | 2.632"]}, "host_crystal": {"primitive_cell_Å": ["3.0779 0.0000 0.0000", "-1.5390 2.6655 0.0000", "0.0000 0.0000 10.0772"], "supercell_matrix": [[0, 4, 0], [2, -1, -1], [-5, -2, 0]], "nearest_image_Å": 12.3, "means_over_directions_in_r²SCAN": {"optical_permittivity": 6.64, "static_permittivity": 10.0, "mean_longitudinal_optical_phonon_meV": 121}, "masses_of_one_band_and_valley_in_HSE06": {"electron": {"density_of_states": 0.35, "harmonic_mean": 0.34}, "hole": {"density_of_states": 1.6, "harmonic_mean": 0.68}}}, "notes_on_the_results": {"notes_with_values_in_HSE06_unless_they_name_another_method": ["In HISS an atom ended over 0.25 Å from its start, so the values are for another structure than HSE06's.", "In r²SCAN the level lies outside the gap, so one of the two charges would give up its carrier to a band."]}, "run_times": ["HSE06 relaxation and search for lower electronic states in our DFT code, 3 runs (161 atoms): 30 to 54 s each on one H100.", "HSE06 in our DFT code: both charges' relaxations, the points of both curves, and the searches for lower electronic states (161 atoms): 214 s on one H100.", "HSE06 relaxation of the perfect supercell, and band edges in the primitive cell, in our DFT code (160 atoms): 17 s on one H200.", "HSE06 electron–phonon couplings with the band edges in our DFT code (161 atoms): 156 s on one H100.", "DD-r²SCAN in our DFT code: both charges' relaxations, the points of both curves, and the searches for lower electronic states (161 atoms): 296 s on one H100.", "DD-r²SCAN relaxation of the perfect supercell, and band edges in the primitive cell, in our DFT code (160 atoms): 22 s on one H200.", "HISS in our DFT code: both charges' relaxations, the points of both curves, and the searches for lower electronic states (161 atoms): 421 s on one H100.", "HISS relaxation of the perfect supercell, and band edges in the primitive cell, in our DFT code (160 atoms): 24 s on one H200.", "r²SCAN in our DFT code: both charges' relaxations, the points of both curves, and the searches for lower electronic states (161 atoms): 1,658 s on 32 vCPUs (AMD EPYC 9755).", "r²SCAN relaxation of the perfect supercell, and band edges in the primitive cell, in our DFT code (160 atoms): 27 s on 32 vCPUs (AMD EPYC)."]}